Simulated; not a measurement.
{"formula": "Sr2AgIn2", "space_group": "Amm2", "property": "plasma frequency and Fermi velocity", "method": {"name": "r²SCAN", "program": "The DFT code and BoltzTraP2 26.3.1", "known_error": "In our tests on 28 metals, its plasma frequencies missed the measured ones by 13% in the median and were mostly too high, most of all in the magnets Fe and FeSn, at 1.7 and 2.6 times the measured."}, "notes": ["BoltzTraP2 interpolated the bands from 580 irreducible k-points. The sums over the Fermi surface are at 300 K, without spin–orbit coupling. The plasma frequency is Drude's, unscreened. All electrons are taken to have one mean free path λ, which isn't calculated. Correlations that make electrons heavier are left out."], "structure": {"cell": {"a": 4.073, "b": 4.87, "c": 15.233}, "sites": [["Sr", "2a", 0, 0, 0], ["Sr", "2a", 0, 0, 0.2432], ["Ag", "2b", 0.5, 0, 0.4224], ["In", "2b", 0.5, 0, 0.6186], ["In", "2b", 0.5, 0, 0.8218]], "relaxed_in": "r²SCAN", "starting_structure": "a calculated one from the Alexandria database"}, "values": {"plasma_frequency_eV": 4.33, "rms_fermi_velocity_1e5_m_per_s": 6.89, "resistivity_times_mean_free_path_1e-16_ohm_m2": 19.0, "lowest_plasma_frequency_eV": 2.69, "highest_plasma_frequency_eV": 5.32, "resistivity_times_mean_free_path_along_best_axis_1e-16_ohm_m2": 14.0, "resistivity_times_mean_free_path_along_worst_axis_1e-16_ohm_m2": 40.7}, "ground_state": {"method": "r²SCAN", "program": "dft", "energy_above_hull_meV_per_atom": 49, "magnetic_order": "none"}, "notes_on_the_results": {"notes": ["The plasma frequency is 5.32 eV along a, 4.56 along b and 2.69 along c, with a root mean square of 4.33. On their own k-mesh, these sums have 0.46 states per eV and atom at the Fermi level.", "The resistivity times λ is 14.0 × 10⁻¹⁶ Ω m² along a, 16.1 along b and 40.7 along c, with a harmonic mean of 19.0.", "The remaining notes are on the crystal's structure and ground state.", "Another structure of this formula, one from Alexandria in space group C2/m, lies 13 meV per atom below the crystal."]}, "run_times": {"this_property": ["r²SCAN single point with band energies, 2 runs (5 atoms, 288 k-points): 36 s (bands at 98 k-points) and 42 s (bands at 240 k-points) on 4 vCPUs (Intel Xeon).", "r²SCAN single point with band energies, 3 runs (5 atoms, 288 k-points): from 8 s (bands at 320 k-points) to 10 s (bands at 580 k-points) on 16 vCPUs (AMD EPYC), summing to 26 s.", "BoltzTraP2, band interpolation and Boltzmann transport, 3 runs (5 atoms, 5 bands): from 7 s (98 irreducible k-points) to 8 s (240 irreducible k-points) on 4 vCPUs (AMD EPYC), summing to 22 s.", "Together these used 14 vCPU-minutes."]}}